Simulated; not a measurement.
{"formula": "NdScSb", "space_group": "I4/mmm", "property": "surface energy and work function", "of": {"face": "(1 0 3)", "termination": "half a plane of Sc, with Sb at 0.42 Å beneath it as cut"}, "method": {"name": "r²SCAN+rVV10 on a slab", "program": "our DFT code", "known_error": "In our r²SCAN tests on four faces of Fe and Ni, work functions were 0.25 to 1.0 eV too low, and Fe's mean surface energy matched measurement; other magnets' are untested."}, "notes": ["The slab was started in the crystal's magnetic order, and no other was tried at the face.", "The surface stress is rough: in our test on one face of a metal, it went from 0.8 to 1.9 N/m with the mesh and the thickness.", "The moments are sizes, for each element's outermost atoms, however deep those lie. Each is within a sphere whose radius is about 0.4 of its atom's shortest bond, so a change in that bond at the face changes the value by that alone.", "The cut leaves half of one plane on each side, and a face that ends in a whole plane can have very different values.", "The slab is bare and stoichiometric. A learned potential (PET-OMat) chose its cut and starting positions, from which r²SCAN+rVV10 relaxed it. A reconstruction may have been missed, and no other thickness was tried.", "The values leave out spin–orbit coupling.", "The remaining notes are on the crystal's structure and ground state.", "Nd is calculated as trivalent, with its 4f electrons held in the core, so their moment and levels are left out. Its PAW file is pslibrary's, regenerated with an added f projector that was set by agreement with VASP.", "The ground state's values with spin–orbit coupling are our DFT code's without it, plus the changes that VASP finds in r²SCAN, since our DFT code can't add it with our PAW files that hold 4f electrons in the core.", "r²SCAN+rVV10 can give a metal moments that are too large, or that the real one lacks, and can choose the wrong order."], "caution": "Some of these results are doubtful; see the notes after them.", "structure": {"cell": {"a": 4.453, "c": 16.477}, "sites": [["Nd", "4e", 0, 0, 0.1754], ["Sc", "4c", 0, 0.5, 0], ["Sb", "4e", 0, 0, 0.3735]], "relaxed_in": "r²SCAN+rVV10", "starting_structure": "a calculated one from the Materials Project", "slab": {"atoms": 36, "thickness_A": 10.4, "surface_cell": {"a": 4.45, "b": 21.21, "gamma": 90.0}}}, "values": {"surface_energy_J_per_m2": 1.28, "work_function_eV": 3.56, "tensile_surface_stress_averaged_over_directions_N_per_m": 1.2, "outer_atoms_move_out_from_slab_middle_A": {"Sc": -0.1}, "moment_within_spheres_of_topmost_atoms_μB": {"Sc": 0.5}, "their_moment_within_spheres_in_the_crystal_μB": {"Sc": 0.52}}, "ground_state": {"method": "r²SCAN+rVV10", "program": "our DFT code", "energy_above_hull_meV_per_atom": 0, "magnetic_order_without_4f_moments": "antiferromagnetic"}, "notes_on_the_results": {"notes": ["The final run, on a finer mesh than the relaxation's, leaves forces of up to 0.10 eV/Å, so the moves are rough.", "The cut breaks 12.7 Nd–Sb (3.25 to 3.27 Å), 8.5 Nd–Sc (3.65 Å), 4.2 Nd–Nd (4.00 Å), 4.2 Sc–Sb (3.05 Å) and 4.2 Sc–Sc (3.15 Å) bonds per nm², for the two new faces together.", "Another cut of this face gives 1.28 J/m², as the mean of its two sides."]}, "run_times": {"this_property": ["The learned potential PET-OMat, first guess at the structure, which DFT may not use (12 atoms): 9 s on 4 vCPUs (Intel Xeon).", "The learned potential PET-OMat, screening and relaxations of candidate slabs, 3 runs (at most 96 atoms): from 43 s (1 face) to 2.2 min (12 faces) on 16 vCPUs (AMD EPYC), summing to 3.7 min.", "Our DFT code, r²SCAN+rVV10 relaxation in a fixed cell, 6 runs (spin-polarised, cell with vacuum): from 35 s (12 atoms, 81 k-points, 4 steps) to 12 min (36 atoms, 27 k-points, 8 steps) on 16 vCPUs (AMD EPYC), summing to 41 min.", "Our DFT code, r²SCAN+rVV10 single point, 9 runs (spin-polarised): from 26 s (12 atoms, 676 k-points) to 25 min (36 atoms, 52 k-points, cell with vacuum) on 16 vCPUs (AMD EPYC), summing to 72 min.", "Together these used 31 vCPU-hours.", "These runs were for 6 cuts of its faces together."]}}